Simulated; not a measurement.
{"film": "amorphous In–Zn oxide (In:Zn = 1:2)", "defect": "one added O", "series": "Added O atoms in amorphous In–Zn oxide (In:Zn = 1:2), from site to site", "method": "Plane-wave PAW DFT in our DFT code, at the one k-point (¼, ¼, ¼) and at the film's own fixed lattice. r²SCAN found the structures, with the middle of a smooth cutoff at 330 eV in the searches and then at 540 eV. HSE06, DD-PBE0 and HISS are single points at those structures, at 510 eV. DD-PBE0 has 1/ε∞ = 0.249 of exact exchange, by the film's calculated ε∞, and HISS is a double range-separated hybrid. An even number of electrons was relaxed without spin, and then tested for a lower magnetic state in r²SCAN, but in the hybrids only at a peroxide's saddles with a narrow gap. \"HSE06, relaxed\" is no single point, but has each structure converged again in HSE06. At each charge DFT relaxed starting structures about the site. Where a first round of those gave a form of the wanted sort, with an even number of electrons, a learned potential proposed more. The lowest form of that sort was taken, which needn't be the lowest in the cell. Where hops were searched, it then settled, step by step, into any lower minimum that it reaches with its charge kept, either over less than 0.2 eV or, if that minimum is no hop away, by a way no higher than its lowest hop. The film wasn't annealed about it. At −2 the added O is an oxide ion like the rest, and is taken to be the one that is left over when all O are matched to the perfect film's sites by the least movement. At 0 two O are bonded, as a peroxide. The first starts lay within about 3.5 Å of the chosen O, and were followed wherever they relaxed to. The charge −1, which has one hole within 4.2 Å of the added O, was searched from their forms. A single hole counts as trapped if two atoms have at least 0.45 of its spin in r²SCAN, by Hirshfeld's moments. r²SCAN tends to spread a hole, and to distort the film too little about it. It may find none where a hybrid would, and the hybrids' single points may bind one too weakly. That, or a missed form, would make the correlation energy U too low. So a hole was also relaxed in HSE06 directly, with the metals pushed back from one O near the defect, and the spin set there. It began from r²SCAN's lowest minimum, or from the form with no hole, and r²SCAN's starts may include its result. In \"HSE06, relaxed\", levels and comparisons between sites take the lower of the two forms, unless that hole went over 4.2 Å away. Where it's over 0.1 eV the lower, those comparisons leave out the other methods' values that involve this charge, as a film's means always do. They leave out those values in every method where HSE06's hole didn't stay at the defect, and r²SCAN's lies over 0.2 eV above one that spread or went elsewhere. A formation energy has the Fermi level at the same method's conduction edge, counts O from ½O₂ at rest, and has Kumagai and Oba's correction for a charge's images. A level (q/q′) is the Fermi level at which those charges' lowest forms tie. Unless they say otherwise, levels are counted from the same method's conduction edge in the perfect cell, with its atoms at rest, so a positive one is in the band. The valence edge is that cell's highest filled level, and a level under it means that the holes would rather be in the band. Two charges' forms may lie at different places, and what is calculated from both then includes the energy of that move. The edges are from a 2×2×2 mesh through Γ. Electrons that spread over more than a quarter of the atoms are the band's, and give no value. Atoms' charges and spins, lengths and harmonic wavenumbers are r²SCAN's, the last with all but the defect's own atoms held. A free energy adds the ideal gases, those atoms' modes and an O₂'s spin states, less the chosen O's three modes for each O of the film that those atoms include or replace, and no other change in the film's vibrations or edges. To see whether the glass itself had relaxed, each of r²SCAN's forms was undone and relaxed, which can miss a gain. A form one hop away wasn't, and may include one. It's the end of a hop that was recorded, and others may end lower. In, Ga and Zn count as bonded to O, F or N within 2.65, 2.35 and 2.5 Å, and to Cl within 0.35 more. Two anions are bonded within 2.1 Å, or 2.3 with Cl. A metal's count of O leaves out an added O₂. Its bond to O is broken or made if it passes that length by 0.15 Å on both sides. Coordinates are in Å from the middle of the defect's anions, or from the O that has most of a lone hole, as are a form's distances to the chosen site and to other forms. The film's change leaves out any atom that is added or taken out, with its bonds.", "film's_making": "The film is modelled by 7 cubic, periodic and stoichiometric cells of 156 atoms, with no surface and no hydrogen of their own. A learned potential cooled each from a melt, at 10 K/ps from 1,900 to 700 K, at no pressure. 1 more of this film's cells was dropped for beginning to crystallise. r²SCAN relaxed the cells to zero pressure, though a cube keeps a shear stress of about 1 GPa, and aged them: it put a vacancy (neutral, and +2) or a proton at each O, or a hydride beside each metal atom, relaxed, undid that and relaxed again, and kept any form that was over 0.04 eV lower with no O–O or metal–metal bond. A wider search can still find lower ones. A sputtered or ALD film isn't made so, and its structure may differ.", "known_errors": "At 30 sites of ten such defects in three compositions, r²SCAN's search was repeated with up to twice the starts and other random shakes. Of their 55 forms, 51 kept their energy within 0.05 eV. The other four differed by 0.3 to 0.5 eV (20 to 35% of r²SCAN's mean gap), two each way, so a search can miss a lower form. In cells four times as large, relaxed again in r²SCAN at the lower cutoff and with no new search, 55 formation energies moved by 0.13 eV, and 39 levels by 0.12 (root mean squares; both about 9% of that gap). Those of charged added O, of two holes and of two trapped electrons moved by up to 0.5. At the same structures, 16 r²SCAN levels differed in VASP by 0.04 eV, and 47 formation energies by 0.08 (root mean squares; 3 and 6% of that gap). From each method's conduction edge, 27 two-electron levels of added O, and of N, F or Cl in an O's place, lay on average 0.60 eV higher in r²SCAN than in the RPA with G₀W₀'s edge, and 0.42 higher in HSE06 (20 and 14% of G₀W₀'s gap). DD-PBE0's and HISS's differed from the RPA's by 2 and 4% of it (root mean squares).", "lab_check": "No energy or level of this defect in an amorphous film was compared with a measurement, so those and their trends with composition are unchecked. We found no sound measured energy of a peroxide of In, Ga or Zn. In crystals, the enthalpies of making Li₂O₂, SrO₂ and BaO₂ from their metals' oxides and O₂ were compared with measured ones, at 298 K and with r²SCAN's harmonic modes. HSE06's were too high by 0.29 eV for each added O (a root mean square; 49% of their size), which misses our bar of 0.2 eV, DD-PBE0's by 49%, HISS's by 41% and r²SCAN's by 27%. HSE06's changes between metals were off by 17% of the measured changes, within our bar of 50%. HSE06's gap of amorphous InGaZnO₄ is 21% under measured ones, and DD-PBE0's and HISS's are 8 to 9% over.", "cell": {"atoms": "In24 Zn48 O84", "side_Å": 12.44, "film's_density_g/cm³": 6.17}, "site": "cell 7, site 103, an O that was chosen at random, apart from its cell's others, though its defect then led to a lower form of the cell", "cell's_gap_eV": {"r²SCAN": 1.01, "HSE06": 2.12, "DD-PBE0": 2.8, "HISS": 3.02, "HSE06, relaxed": 2.17}, "calculated_static_permittivity_in_the_correction": 14.1, "charges": [{"charge": "0", "starting_structures": "51", "it_is": "a peroxide ion", "bonds": ["O–O at 1.458 Å"], "its_anions": [{"atom": "O", "its_metals_(and_how_many_O_each_has)": "Zn at 2.12 Å (4 O), In at 2.24 Å (6 O), In at 2.36 Å (5 O)", "Bader_charge_e": -0.69}, {"atom": "O", "its_metals_(and_how_many_O_each_has)": "Zn at 1.92 Å (4 O), Zn at 2.17 Å (5 O), In at 2.23 Å (6 O)", "Bader_charge_e": -0.72}], "from_the_chosen_site_Å": 3.23, "film's_change": {"furthest_move": "Zn by 0.59 Å", "move_over_0.5_Å": "3 Zn and 1 O", "bonds_broken": "1 Zn–O", "bonds_made": "1 Zn–O"}, "its_own_atoms'_wavenumbers_cm⁻¹": [928, 513, 402, 339, 294, 250], "to_add_for_a_free_energy_eV": {"against": "0.2 bar of O₂"}}, {"charge": "−1", "starting_structures": "9, of which 7 spread the hole over many atoms", "its_anions": [{"atom": "O", "its_metals_(and_how_many_O_each_has)": "Zn at 1.95 Å (4 O), Zn at 1.96 Å (4 O), In at 2.10 Å (6 O)", "Bader_charge_e": -0.96, "spin": 0.55}], "atoms_with_at_least_0.1_of_the_hole's_spin": [{"atom": "O", "its_metals_(and_how_many_O_each_has)": "Zn at 1.95 Å (4 O), Zn at 1.96 Å (4 O), In at 2.10 Å (6 O)", "Bader_charge_e": -0.96, "spin": 0.55, "is_the_defect's_own_atom": true}], "from_the_chosen_site_Å": 9.24, "film's_change": {"furthest_move": "O by 1.70 Å", "move_over_0.5_Å": "6 O and 3 Zn", "bonds_broken": "1 In–O and 3 Zn–O", "bonds_made": "3 In–O and 6 Zn–O"}, "formation_energy_eV": {"r²SCAN": 0.01, "DD-PBE0": -0.02, "HISS": -0.19, "HSE06, relaxed": 0.18}, "of_which_the_images'_correction_in_r²SCAN_eV": 0.07, "the_hole_as_it_relaxed_in_HSE06_directly,_with_that_method's_lengths_and_spins": {"its_anions": [{"atom": "O", "its_metals_(and_how_many_O_each_has)": "Zn at 2.00 Å (4 O), Zn at 2.05 Å (4 O), In at 2.12 Å (6 O)", "spin": 0.84}], "atoms_with_at_least_0.1_of_the_hole's_spin": [{"atom": "O", "its_metals_(and_how_many_O_each_has)": "Zn at 2.00 Å (4 O), Zn at 2.05 Å (4 O), In at 2.12 Å (6 O)", "spin": 0.84, "is_the_defect's_own_atom": true}], "from_the_chosen_site_Å": 9.19, "from_the_other_charges'_forms_Å": {"0": 6.6, "−2": 0.6}, "film's_change": {"furthest_move": "O by 1.70 Å", "move_over_0.5_Å": "7 O and 3 Zn", "bonds_broken": "1 In–O and 4 Zn–O", "bonds_made": "3 In–O and 5 Zn–O"}, "formation_energy_eV": {"HSE06, relaxed": 0.18}, "notes": ["This is from a second start. From the first, which isn't counted, the hole went to an O 7.5 Å away, where it lies 0.20 eV higher."]}}, {"charge": "−2", "starting_structures": "39", "it_is": "an oxide ion", "its_anions": [{"atom": "O", "its_metals_(and_how_many_O_each_has)": "Zn at 1.92 Å (4 O), Zn at 1.97 Å (4 O), In at 2.10 Å (6 O), In at 2.46 Å (6 O)", "Bader_charge_e": -1.29}], "from_the_chosen_site_Å": 9.23, "film's_change": {"furthest_move": "O by 1.85 Å", "move_over_0.5_Å": "6 O and 2 Zn", "bonds_broken": "2 In–O and 3 Zn–O", "bonds_made": "4 In–O and 4 Zn–O"}, "its_own_atoms'_wavenumbers_cm⁻¹": [584, 478, 310], "formation_energy_eV": {"r²SCAN": -0.89, "HSE06": -0.97, "DD-PBE0": -1.58, "HISS": -1.77}, "of_which_the_images'_correction_in_r²SCAN_eV": 0.28, "to_add_for_a_free_energy_eV": {"against": "0.2 bar of O₂"}}], "between_the_charges'_forms_in_r²SCAN_Å": {"0 and −1": 6.5, "0 and −2": 6.2, "−1 and −2": 0.4}, "levels_from_the_conduction_edge_eV": {"(−1/−2)": {"r²SCAN": -0.9, "HSE06": -1.26, "DD-PBE0": -1.56, "HISS": -1.58, "HSE06, relaxed": -1.2}}, "those_levels_over_the_valence_edge_eV": {"(−1/−2)": {"r²SCAN": 0.11, "HSE06": 0.86, "DD-PBE0": 1.24, "HISS": 1.44, "HSE06, relaxed": 0.96}}, "correlation_energy_U,_the_second_electron's_level_less_the_first's_eV": {"r²SCAN": 0.04, "HSE06": -0.42, "DD-PBE0": -0.42, "HISS": -0.37, "HSE06, relaxed": -0.29}, "stablest_of_these_charges_at_the_conduction_edge,_before_any_hop": {"r²SCAN": "−2", "HSE06": "−2", "DD-PBE0": "−2", "HISS": "−2", "HSE06, relaxed": "−2"}, "those_methods_agree_on_it": true, "notes": ["Adding this defect and undoing it lowered the cell by 0.27 eV in r²SCAN, so the search began again from the lower cell, in which the chosen O may have moved, and all values are counted from that.", "At charge −2, this is the form into which it settled while its hops were searched, 0.15 eV under the first search's lowest in r²SCAN.", "At charge 0, this is the form into which it settled while its hops were searched, 0.09 eV under the first search's lowest in r²SCAN.", "At charge −1, the film doesn't go back once the defect is undone, but in r²SCAN stays 0.08 eV over where it began.", "At charge −2, the film doesn't go back once the defect is undone, but in r²SCAN stays 0.10 eV over where it began.", "At charge −1, r²SCAN's search also reached a form that is 0.11 eV lower, but isn't counted, as it spreads its hole over many atoms."], "note_on_the_runs": "A run of rough relaxations has up to four, with the time of all and the steps of the longest.", "run_times": ["rough r²SCAN relaxations of a search, in our DFT code, 115 runs (156 to 157 atoms): 48 to 1,500 s each on 4 vCPUs (AMD EPYC, Intel Xeon).", "relaxations with a learned potential, and not DFT, 6 runs (157 atoms): 4 to 7 s each on one shared H100.", "r²SCAN relaxation and single point, in our DFT code, 13 runs (156 to 157 atoms): 134 to 1,221 s each on 8 vCPUs (AMD EPYC, Intel Xeon).", "single points in HSE06, DD-PBE0, HISS, with the search for lower states, in our DFT code, 7 runs (156 to 157 atoms): 35 to 123 s each on one H100.", "HSE06 relaxation and single point, in our DFT code, 10 runs (156 to 157 atoms): 19 to 90 s each on one H100.", "r²SCAN force constants by finite differences, in our DFT code, 6 runs (156 to 157 atoms): 126 to 641 s each on 8 vCPUs (AMD EPYC, Intel Xeon).", "the molecule O₂ in each method, in our DFT code (2 atoms): 65 s on one H200.", "rough r²SCAN relaxations of a search, in our DFT code (156 atoms): 7 s on one H200.", "single points in r²SCAN, HSE06, DD-PBE0, HISS, with the search for lower states, in our DFT code (156 atoms): 99 s on one H100.", "single points in HSE06, with the search for lower states, in our DFT code (156 atoms): 34 s on one H100.", "r²SCAN relaxation and single point, in our DFT code (156 atoms): 11 s on one H200."]}